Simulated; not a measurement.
{"title": "H* → H(g), at a surface Ga atom on GaAs(111)A-2×2", "sort": "desorption of a radical", "process": "epitaxy on GaAs from the vapour, or its doping, pretreatment or contamination", "equation": "H* → H(g)", "surface": "GaAs(111)A-2×2: one Ga vacancy in each 2×2 unit. It is clean but for the reacting site. The site is two bonded surface atoms (Ga and As), of which the first bears H and the second nothing. The step takes place at the first of those two atoms. In the equation, * marks a group on the surface.", "series": [{"series": "desorption of a radical, as the face changes (reaction: H* → H(g); crystal: GaAs; cover of the other sites: none; other atom's group: nothing)", "what_changes": "the face", "here": "(111)A-2×2, at a surface Ga atom"}, {"series": "desorption of a radical, as the reaction changes (crystal: GaAs; face: (111)A-2×2; cover of the other sites: none; other atom's group: nothing; at a surface Ga atom)", "what_changes": "the reaction", "here": "H* → H(g)"}, {"series": "desorption of a radical, as the crystal changes (reaction: H* → H(g); face: (111)A-2×2; cover of the other sites: none; other atom's group: nothing)", "what_changes": "the crystal", "here": "GaAs, at a surface Ga atom"}], "method": {"slab": "The slab has 8 atomic layers, and was built at the bulk's r²SCAN+rVV10 lattice constants. Its lowest two layers are held, as is the underside's ending of H on three dangling bonds in four. The top's reconstruction and cover were chosen, and weren't tested against others. For this record DFT relaxed all but the 33 held atoms of the slab's 103 (Ga₄₅As₄₈H₁₀), in a periodic cell of 13.83 by 13.83 Å at 60° (1.66 nm²) that is 27.5 Å high.", "dft": "Plane-wave PAW DFT in our DFT code, with a cutoff of 510 eV (around which the plane waves fade out), a 2×2 mesh of k-points shifted from Γ by 0.5 and 0.5 of a step, Gaussian smearing of 0.02 eV and a dipole correction. Each gas is one molecule in a box, at the same cutoff. Structures were converged on r²SCAN+rVV10's own forces, to 0.03 eV/Å unless a doubt says otherwise, by our optimiser, in which a learned potential only chooses the next point. Each energy is then a single point with a search for lower electronic states, magnetic ones included. The values in HSE06-D3(BJ), rev-vdW-DF2, RPBE and ωB97M-V are such single points on r²SCAN+rVV10's structures, and not those methods' own minima or saddles. RPBE has no dispersion term, so can put a state that dispersion binds, as it does a large adsorbed molecule, far too high.", "search": "Where a state's sites or forms were searched, that was done with the potential PET-MAD (PET-MAD-S 1.6, learned from r²SCAN without spin), with D3(BJ) added. DFT relaxed the lowest few, and its lowest is given, passing over any that were seen to have split or swapped atoms. A lower form may exist.", "warnings": "The optimiser's points go through the program's interface for dynamics, which can warn of a trajectory's energy whenever the search jumps to an unrelated structure. A real change of electronic state at a given structure shows against its single point, and is then listed as a doubt."}, "known_errors": ["Too few measurements were found to check this sort of step. Against the measured barrier to methyl's desorption from GaAs(001), whose face and coverage needn't be ours, r²SCAN+rVV10 was 0.37 eV too low (19% of its size). On the same structures the error was 0.26 eV (13%) in HSE06-D3(BJ), 0.36 eV (18%) in rev-vdW-DF2, 0.74 eV (38%) in RPBE.", "On our structures, mostly of non-metals, VASP's single points repeated 133 of r²SCAN+rVV10's barriers to 0.008 eV on average (1% of their mean size), and 159 reaction energies to 0.012 eV (1%). A finer k-mesh moved such values by under 0.01 eV on average (under 1%), and by 0.17 eV at most.", "Energies are electronic ones, extrapolated to no smearing, with no zero-point, thermal or entropy terms and no spin–orbit coupling. They hold for this slab and coverage, and the slab's size wasn't varied for this case."], "values": [{"quantity": "desorption energy", "definition": "The energy that it takes to break the Ga–H bond and carry the radical to the gas, with the surface relaxed before and after. No path between the two was calculated.", "eV": {"r²SCAN+rVV10": 1.83, "HSE06-D3(BJ)": 1.53, "rev-vdW-DF2": 1.95, "RPBE": 1.78}, "agreement": "The slab's 3 methods with dispersion agree on the sign, and span 0.42 eV, or 23% of r²SCAN+rVV10's value. RPBE, without dispersion, has the same sign as r²SCAN+rVV10."}], "notes": ["In HSE06-D3(BJ) the total moment of the state “the surface before” doesn't fit the number of electrons, since levels are partly filled over the k-points. A state with a gap may lie lower in that method."], "states": {"about": "All of these are r²SCAN+rVV10's, unless a key names another method. An atom's number is its place in the cell, and a bonded neighbour is any atom within about 1.3 times the sum of the covalent radii, which at a saddle can be a mere contact. Atoms' moments are Hirshfeld's. A slab's gap and edges are those of the whole thin slab at its k-points, surface states and underside included, so they aren't the material's own. Those points omit Γ, so they can overstate even the slab's gap, and serve only to compare states. The dipole is the whole cell's, and is positive where its positive end is on top.", "each": [{"state": "the surface before", "formula": "Ga₄₅As₄₈H₁₀", "forms_relaxed_by_dft": 2, "bonded_neighbours_Å": {"Ga4": "H103 1.56, As17 2.47, As13 2.49, As14 2.54", "H103": "Ga4 1.56"}, "bader_charges_e": {"Ga4": 0.82, "H103": -0.38}, "gap_eV": {"r²SCAN+rVV10": 0.0, "HSE06-D3(BJ)": 0.0}, "dipole_e_Å": -0.18, "positions_Å": "Ga4 9.34 3.98 18.13; As13 10.23 1.78 17.39; As14 6.94 3.98 17.30; As17 10.24 6.15 17.38; H103 9.22 3.98 19.69"}, {"state": "the surface after", "formula": "Ga₄₅As₄₈H₉", "forms_relaxed_by_dft": 2, "bonded_neighbours_Å": {"Ga4": "As13 2.40, As17 2.40, As14 2.49"}, "bader_charges_e": {"Ga4": 0.63}, "gap_eV": {"r²SCAN+rVV10": 1.33, "HSE06-D3(BJ)": 1.68}, "band_edges_from_the_vacuum_eV": {"r²SCAN+rVV10": {"highest_filled": -4.57, "lowest_empty": -3.23}, "HSE06-D3(BJ)": {"highest_filled": -4.68, "lowest_empty": -2.99}}, "dipole_e_Å": 0.04, "positions_Å": "Ga4 9.40 3.99 17.44; As13 10.23 1.74 17.41; As14 6.91 4.00 17.30; As17 10.23 6.24 17.41"}, {"state": "H in the gas", "formula": "H", "bonded_neighbours_Å": {"H1": "none"}, "bader_charges_e": {"H1": 0.0}, "moments_muB": {"molecule": 1.0, "H1": 1.0}}]}, "run_times": ["relaxations with the learned potential PET-MAD and D3(BJ), 2 runs (102 to 103 atoms): 23 s each on 8 vCPUs (AMD EPYC).", "r²SCAN+rVV10 relaxation in our DFT code, with the learned potential PET-MAD choosing the steps, 2 runs (103 atoms): 464 to 1,924 s each on 32 vCPUs (Intel Xeon).", "r²SCAN+rVV10 single point in our DFT code, with a search for lower electronic states, 2 runs (103 atoms): 225 to 484 s each on 32 vCPUs (AMD EPYC, Intel Xeon).", "rev-vdW-DF2 single point in our DFT code, with a search for lower electronic states (103 atoms): 352 s on 32 vCPUs (Intel Xeon).", "RPBE single point in our DFT code, with a search for lower electronic states (103 atoms): 146 s on 32 vCPUs (AMD EPYC).", "HSE06-D3(BJ) single point in our DFT code, with a search for lower electronic states (103 atoms): 1,722 s on 60 vCPUs (Intel Xeon).", "r²SCAN+rVV10 relaxation in our DFT code, with the learned potential PET-MAD choosing the steps, 2 runs (102 atoms): 227 to 410 s each on 16 vCPUs (AMD EPYC, Intel Xeon).", "r²SCAN+rVV10 single point in our DFT code, with a search for lower electronic states, 2 runs (102 atoms): 571 to 788 s each on 16 vCPUs (Intel Xeon).", "rev-vdW-DF2 single point in our DFT code, with a search for lower electronic states (102 atoms): 377 s on 16 vCPUs (AMD EPYC 9755).", "RPBE single point in our DFT code, with a search for lower electronic states (102 atoms): 339 s on 16 vCPUs (AMD EPYC 9755).", "HSE06-D3(BJ) single point in our DFT code, with a search for lower electronic states (102 atoms): 1,912 s on 32 vCPUs (AMD EPYC 9755).", "ωB97M-V single point in our DFT code, with a search for lower electronic states (102 atoms): 6,812 s on 32 vCPUs (AMD EPYC 9755).", "r²SCAN+rVV10 relaxation of a molecule in our DFT code, with the learned potential PET-MAD choosing the steps (1 atoms): 35 s on 8 vCPUs (AMD EPYC).", "r²SCAN+rVV10 single point of a molecule in our DFT code, with a search for lower electronic states (1 atoms): 34 s on 8 vCPUs (AMD EPYC).", "rev-vdW-DF2 single point of a molecule in our DFT code, with a search for lower electronic states (1 atoms): 10 s on 8 vCPUs (AMD EPYC).", "RPBE single point of a molecule in our DFT code, with a search for lower electronic states (1 atoms): 7 s on 8 vCPUs (AMD EPYC).", "HSE06-D3(BJ) single point of a molecule in our DFT code, with a search for lower electronic states (1 atoms): 8 s on 8 vCPUs (AMD EPYC).", "ωB97M-V single point of a molecule in our DFT code, with a search for lower electronic states (1 atoms): 18 s on 8 vCPUs (AMD EPYC)."]}